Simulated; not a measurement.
{"formula": "Ta6NbMo2", "space_group": "C2/m", "property": "Bader charges", "method": {"name": "r²SCAN, with Bader's analysis of the density", "program": "our DFT code", "known_error": "In our tests on over 100 crystals, our DFT code's and VASP's mean charges of an element differed by 0.01 e in the median, and by about 0.3 e at most, in perchlorates, where our DFT code's match a calculation with all the electrons."}, "notes": ["Sites are numbered by element in the order of the structure's list, and are given only where an element's atoms differ by 0.05 e or more.", "A Bader charge is not an oxidation state: in a salt it's usually smaller, and in an alloy it also counts how the atoms share the space.", "Our own script averages the atoms' charges, and gives any maximum of the density on a bond between two like atoms of a non-metal or metalloid to those atoms.", "Electrons between the atoms, as in an electride, count as an atom's unless the density has a maximum there.", "The values leave out spin–orbit coupling."], "structure": {"cell": {"a": 10.351, "b": 3.243, "c": 9.862, "beta": 108.24}, "sites": [["Ta", "4i", 0.01, 0, 0.3321], ["Ta", "4i", 0.328, 0, 0.1159], ["Ta", "4i", 0.33, 0, 0.4347], ["Nb", "2a", 0, 0, 0], ["Mo", "4i", 0.333, 0, 0.7792]], "relaxed_in": "r²SCAN", "starting_structure": "a calculated one from the Alexandria database"}, "values": {"mean_charges_e": {"Ta": 0.15, "Nb": 0.41, "Mo": -0.64}, "charges_of_unlike_sites_e": {"Ta1": 0.13, "Ta2": 0.12, "Ta3": 0.18}, "mean_basin_volumes_Å3": {"Ta": 17.4, "Nb": 16.2, "Mo": 18.3}}, "ground_state": {"method": "r²SCAN", "program": "our DFT code", "energy_above_hull_meV_per_atom": 17, "magnetic_order": "none"}, "run_times": {"this_property": ["Our DFT code, r²SCAN single point with Bader charges (9 atoms, 576 k-points): 25 s on 16 vCPUs (AMD EPYC)."]}}